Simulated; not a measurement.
{"formula": "Pd4Pt3Ga", "space_group": "C2/m", "property": "plasma frequency and Fermi velocity", "method": {"name": "r²SCAN", "program": "The DFT code and BoltzTraP2 26.3.1", "known_error": "In our tests on 28 metals, its plasma frequencies missed the measured ones by 13% in the median and were mostly too high, most of all in the magnets Fe and FeSn, at 1.7 and 2.6 times the measured."}, "notes": ["BoltzTraP2 interpolated the bands from 12331 irreducible k-points. The sums over the Fermi surface are at 300 K, without spin–orbit coupling. The plasma frequency is Drude's, unscreened. All electrons are taken to have one mean free path λ, which isn't calculated. Correlations that make electrons heavier are left out."], "structure": {"cell": {"a": 18.538, "b": 2.814, "c": 4.721, "beta": 103.81}, "sites": [["Pd", "4i", 0.2524, 0, 0.2544], ["Pd", "4i", 0.3736, 0, 0.0022], ["Pt", "2a", 0, 0, 0], ["Pt", "4i", 0.1174, 0, 0.4877], ["Ga", "2d", 0, 0.5, 0.5]], "relaxed_in": "r²SCAN", "starting_structure": "a calculated one from the Alexandria database"}, "values": {"plasma_frequency_eV": 4.76, "rms_fermi_velocity_1e5_m_per_s": 3.38, "resistivity_times_mean_free_path_1e-16_ohm_m2": 8.21, "lowest_plasma_frequency_eV": 3.82, "highest_plasma_frequency_eV": 5.64, "resistivity_times_mean_free_path_along_best_axis_1e-16_ohm_m2": 5.92, "resistivity_times_mean_free_path_along_worst_axis_1e-16_ohm_m2": 11.8}, "ground_state": {"method": "r²SCAN", "program": "dft", "energy_above_hull_meV_per_atom": 58, "magnetic_order": "none"}, "notes_on_the_results": {"notes": ["The plasma frequency is 5.64 eV along b, 4.63 at 2° from the normal to the ab plane and 3.82 at 2° from a, with a root mean square of 4.76. On their own k-mesh, these sums have 1.13 states per eV and atom at the Fermi level.", "The resistivity times λ is 5.92 × 10⁻¹⁶ Ω m² along b, 8.95 normal to the ab plane and 11.8 along a, with a harmonic mean of 8.21."]}, "run_times": {"this_property": ["r²SCAN single point with band energies, 24 runs (8 atoms, 405 k-points): from 10 s (bands at 180 k-points) to 36 s (bands at 963 k-points) on 16 vCPUs, summing to 8.2 min.", "BoltzTraP2, band interpolation and Boltzmann transport, 3 runs (8 atoms): from 9 s (13 bands, 180 irreducible k-points) to 23 s (13 bands, 1,332 irreducible k-points) on 4 vCPUs (Intel Xeon), summing to 45 s.", "BoltzTraP2, band interpolation and Boltzmann transport, 2 runs (8 atoms, 13 bands): 39 s (3,852 irreducible k-points) and 7.1 min (12,331 irreducible k-points) on 32 vCPUs.", "Together these used 6.4 vCPU-hours."]}}